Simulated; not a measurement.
{"formula": "LiAg3HfTe4", "space_group": "P-43m", "property": "spin–orbit splittings at the band edges", "method": {"name": "r²SCAN with spin–orbit coupling", "program": "dft", "known_error": "In our tests on 11 semiconductors with no atom heavier than tellurium, r²SCAN's split-off energies were typically 5% under the measured ones (in Carrier and Wei, arXiv:cond-mat/0403409), while its gaps are usually too narrow, and its spin splittings have had only one test against measurement (Sakano et al., arXiv:1205.3005)."}, "notes": ["The bands, and so the gap, were made self-consistent with spin–orbit coupling, with no atom moved.", "Coordinates of k are in the reciprocal axes of the conventional cell.", "The remaining notes are on the crystal's structure and ground state.", "r²SCAN+rVV10 puts Cu's and Ag's filled d levels too high, so such a compound's gap is typically 0.6 to 1.1 eV too narrow, and can close.", "With spin–orbit coupling a gap in r²SCAN+rVV10 is usually too narrow, so it needn't be nearer the real one than the gap without."], "structure": {"cell": {"a": 6.44}, "sites": [["Li", "1a", 0, 0, 0], ["Ag", "3c", 0, 0.5, 0.5], ["Hf", "1b", 0.5, 0.5, 0.5], ["Te", "4e", 0.2525, 0.2525, 0.2525]], "relaxed_in": "r²SCAN+rVV10", "starting_structure": "a calculated one from the Open Quantum Materials Database"}, "values": {"r²SCAN_gap_without_the_coupling_eV": 1.9, "r²SCAN_gap_with_the_coupling_eV": 1.77, "valence_top_at": "near k = (0.5, 0.49, 0.49)", "conduction_bottom_at": "near k = (0.5, 0.04, 0)", "valence_split_off_energy_eV": 0.3, "valence_spin_splitting_meV": 2, "conduction_spin_splitting_meV": 33, "conduction_spin_splitting_coefficient_α_eV_Å": 0.41}, "ground_state": {"method": "r²SCAN+rVV10", "program": "dft", "energy_above_hull_meV_per_atom": 37, "magnetic_order": "none"}, "notes_on_the_results": {"notes": ["Without the coupling, the valence edge at R is a threefold level. With it, the edge there is fourfold, counting spins, and a twofold level lies 299 meV lower, which is the split-off energy.", "Without the coupling, the conduction edge isn't a threefold level that lies clear of the other bands, so it gets no split-off energy.", "Spins at the valence edge: the band's two branches lie 1.7 meV apart. The edge lies 0.014 Å⁻¹ from R, where time reversal makes them meet, and under 1 meV higher than the band there. At R the level is fourfold, or nearly, so no one linear coefficient describes it. In the directions that were tried, a step of 0.004 Å⁻¹ parts the two levels nearest the gap as an α of up to 0.06 eV Å would, which doesn't count.", "Spins at the conduction edge: the band's two branches lie 33 meV apart. The edge lies 0.041 Å⁻¹ from X, where time reversal makes them meet, and 7.8 meV lower than the band there. Near X they part by 2αk, with a linear coefficient α of 0.41 eV Å across [1 0 0] and next to nothing along it. The spins turn the opposite way to k as k goes round the point, in Dresselhaus's pattern. Their component along any one axis makes up at most 50% of their squared length, with each direction of k weighted by its splitting squared. The points that are equivalent to it, or nearly, have other axes, and over them all the share is 33%. Rashba's pattern makes up 0% of the spins' squared length, with the same weights."]}, "run_times": {"this_property": ["r²SCAN single point, 2 runs (9 atoms): 6 s (32 k-points) and 14 s (128 k-points) on 4 vCPUs.", "r²SCAN single point with band energies, 2 runs (9 atoms, 32 k-points): 9 s (bands at 15 k-points) and 13 s (bands at 19 k-points) on 4 vCPUs.", "r²SCAN+SOC single point with band energies (9 atoms, 32 k-points, with a search for the band edges over many further k-points): 43 s on 16 vCPUs (Intel Xeon).", "Together these used 14 vCPU-minutes."]}}